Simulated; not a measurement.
{"formula": "CsNiInCl6", "space_group": "P312", "property": "effective masses", "method": {"name": "r²SCAN+U+rVV10 without spin–orbit coupling or phonons, as the bare bands' conductivity masses, averaged over each edge's carriers at 300 K", "program": "The DFT code and BoltzTraP2 26.3.1"}, "notes": ["A carrier's mass is the harmonic mean over directions.", "The distance to the next band is the least at one k-point, among the states within 0.1 eV of the edge.", "A density-of-states mass is that of one band with both spins which would hold as many carriers.", "Spin–orbit coupling on its heavy atoms can change the masses markedly.", "The moments are held in their order, which a real crystal may have lost at 300 K. Another order, even of nearly the same energy, can halve or double a heavy mass.", "These masses can depend strongly on the U, and with the same U two codes differed by a quarter in one of our tests. Real carriers in such a crystal may hop as small polarons, which are left out.", "Coordinates of k are in the reciprocal axes of the conventional cell.", "The remaining notes are on the crystal's structure and ground state.", "In our tests on five chlorides and bromides, the gap in r²SCAN with a U was up to 1.5 eV too narrow.", "r²SCAN+U+rVV10 can choose the wrong magnetic order, or give one to a crystal that really has none."], "caution": "Some of these results are doubtful; see the notes after them.", "values": {"electron_mass_mₑ": 34, "electron_masses_by_direction_mₑ": {"in the ab plane": 29, "along c": 50}, "electron_density_of_states_mass_mₑ": 16, "effective_density_of_conduction_states_at_300_K_per_cm3": 1.6e+21, "conduction_bottom_at": "near k = (0.67, −0.33, 0.17)", "distance_to_the_next_conduction_band_of_its_spin_eV": 0.0, "distance_to_the_conduction_bottom_of_the_other_spin_eV": 0.62, "hole_mass_mₑ": 6.9, "hole_masses_by_direction_mₑ": {"in the ab plane": 5.2, "along c": 22}, "hole_density_of_states_mass_mₑ": 7.4, "effective_density_of_valence_states_at_300_K_per_cm3": 5.1e+20, "valence_top_at": "near k = (0, 0, 0.16)", "distance_to_the_next_valence_band_of_its_spin_eV": 0.0, "distance_to_the_valence_top_of_the_other_spin_eV": 0.31}, "structure": {"cell": {"a": 6.364, "c": 7.831}, "sites": [["Cs", "1a", 0, 0, 0], ["Ni", "1d", "1/3", "2/3", 0.5], ["In", "1f", "2/3", "1/3", 0.5], ["Cl", "6l", 0.0128, 0.3709, 0.6798]], "relaxed_in": "r²SCAN+U+rVV10 (U = 2.4 eV on Ni)", "starting_structure": "a calculated one from the Alexandria database"}, "ground_state": {"method": "r²SCAN+U+rVV10", "program": "dft", "energy_above_hull_meV_per_atom": 42, "magnetic_order": "ferromagnetic", "kind_of_order_is_decided_in_this_method": false}, "notes_on_the_results": {"notes": ["The remaining notes are on the crystal's structure and ground state.", "The magnetic order is undecided, since the lowest states are too close to rank with confidence.", "The gap depends on the order: in r²SCAN+U+rVV10 and on the same k-points, another state, with opposed spins and no net moment, has a gap that is 0.06 eV wider."], "on_the_method": {"known_error": "We have no test on magnets or on bands as narrow as its electrons' and holes', whose masses depend strongly on the functional and the U, and whose real carriers often hop as small polarons."}}, "run_times": {"this_property": ["r²SCAN+U+rVV10 single point with band energies, 6 runs (9 atoms, 180 k-points, spin-polarised): from 14 s (bands at 1 k-point) to 88 s (bands at 320 k-points) on 16 vCPUs, summing to 3.8 min.", "BoltzTraP2, band interpolation and Boltzmann transport (9 atoms, 10 bands, 222 irreducible k-points): 6 s on 4 vCPUs (AMD EPYC).", "Together these used 61 vCPU-minutes."]}}